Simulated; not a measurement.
{"material": "amorphous SiO₂/largely crystalline HfO₂ with an oxide layer of 75% Ga and 25% W", "family": "dipole layers between amorphous silica and largely crystalline hafnia", "design": {"dopant": "W", "codopant": "Ga", "share": 75}, "added_cations_1e14_per_cm2": {"Ga": 5.44, "W": 1.81}, "method": "Learned potentials made this structure. NEP89 quenched the two films, and PET-MAD relaxed them, and then, with every mass set to 25 u, melted the middle of the stack at 5000 K, held it at 3200 K for 4.5 ps, cooled it to 1400 K in 9 ps and then to 100 K, and relaxed it. r²SCAN at 500 eV (PAW, Γ point, dipole correction) then relaxed it for up to 12 steps, towards 0.12 eV/Å. Atoms tagged 0 stayed where the potentials put them, and those tagged 2 moved as one body. The undoped stacks' and crystalline oxides' values were calculated beforehand in the DFT code, with the same PAW files. A threshold shift is the vacuum step of a blank, which is the same stack with a layer of HfO₂, less this stack's.", "check_against_measurements": "This method missed its check: for six elements, differences between mean shifts were 0.32 V off, where 0.25 was allowed and predicting no change gives 0.44. That supports a large change's direction, and not its size. The other quantities are unchecked. No measured shift was compared for Ga. No measured shift was compared for W.", "limits": "There is no silicon channel, gate metal or fixed charge, and the layer was put at the interface by hand. The potentials have no explicit long-range electrostatics. PET-MAD's energies favour large dipoles more than r²SCAN's do, so it probably exaggerates differences between layers. The slab's free faces can set its gap. The melt's height is fixed by an assumed volume for each oxide, which the added thickness mostly repeats.", "note": "This is one small glass. Its step scatters from glass to glass by 0.6 to 1.2 V, depending on the layer, so only the mean of many is a prediction. A state's shares are as the DFT code divides it among the atoms, and another division would give other shares.", "zero_of_the_shifts": "The blank only adds HfO₂ to HfO₂, which should shift nothing, yet its vacuum step lies 0.26 ± 0.05 V from that of the stack with no layer, for an unknown cause. So the zero of these shifts is unsure by about that much, and those from the blank were mostly more negative than the measured ones.", "threshold_shift_of_all_cells_V": {"mean": 0.185, "standard_error": 0.071, "cells": 127, "mean_from_the_stack_with_no_layer": 0.453}, "r2SCAN": {"vacuum_step_hafnia_less_silica_eV": -0.994, "slab_gap_eV": 2.795, "highest_filled_state_shares": {"O": 0.94, "Si": 0.0, "Hf": 0.03, "Ga": 0.02, "W": 0.0}, "lowest_empty_state_shares": {"O": 0.4, "Si": 0.0, "Hf": 0.06, "Ga": 0.02, "W": 0.53}, "threshold_shift_V": -0.402, "largest_force_left_eV_per_angstrom": 0.102, "dopants": {"Ga": {"effective_coordination_number": 3.89, "oxygen_bond_angstrom": 1.856, "share_of_its_oxygens_on_Si": 0.0, "share_of_its_oxygens_on_Hf": 0.85}, "W": {"effective_coordination_number": 5.34, "oxygen_bond_angstrom": 1.893, "share_of_its_oxygens_on_Si": 0.08, "share_of_its_oxygens_on_Hf": 0.83}}, "Si_O_Si_bridges": 47, "oxygens_on_one_Si": 2, "O_O_bonds": 0}, "structure_from_the_learned_potentials": {"cell_angstrom": [10.5, 10.5, 29.0], "elements": "O O Si O Si O O O O O Si Si O O O O O O O Si O O Si O O O O O Si O O O O Si O Si O Si O O Si O O O Si O O O Si O Si Si Si Si Si O O O O O O O O O Si Si Si Si O Si O Si O O O Hf O O O O O O O Hf Hf O O O O O Hf Hf O O O O O O Hf Hf O O Hf O Hf O O Hf Hf O Hf Hf O O Hf O Hf O O Hf O O O O O O Hf O Hf O O Hf O O O Hf O Hf Hf O O Hf Hf O O O O O O Ga O O W Ga Ga W O O Ga O O O Ga O O O Ga", "tags": "11101100100001111100010011001010101110101001101101000000001100000111111121221212111222211121221111211111122112211222122221212222112211121122211211111111111111111111111", "positions_angstrom": [[2.541, 3.713, 11.776], [10.241, 4.648, 9.451], [1.249, 0.707, 9.217], [2.556, 7.418, 8.615], [1.938, 2.236, 11.895], [8.417, 1.633, 13.286], [2.048, 0.667, 7.788], [3.734, 3.728, 5.854], [1.305, 9.649, 9.71], [0.396, 8.59, 7.57], [4.088, 7.032, 8.264], [5.14, 9.681, 6.735], [4.251, 5.845, 7.177], [3.044, 1.521, 12.852], [4.556, 10.165, 11.911], [8.56, 3.96, 12.151], [0.181, 7.312, 9.77], [0.817, 5.666, 11.619], [7.866, 5.01, 7.465], [4.957, 4.532, 6.538], [5.914, 10.472, 7.937], [8.332, 10.37, 9.054], [1.022, 4.642, 8.428], [4.654, 8.32, 7.474], [8.102, 1.679, 10.774], [6.243, 9.035, 10.055], [7.579, 8.41, 7.766], [7.849, 2.363, 8.204], [9.411, 2.883, 12.999], [9.134, 9.117, 5.693], [0.383, 2.391, 12.473], [1.551, 3.405, 7.516], [7.251, 4.193, 9.83], [1.189, 8.236, 8.918], [7.137, 10.066, 12.231], [10.183, 5.964, 10.468], [5.477, 7.767, 12.07], [7.139, 3.821, 8.284], [3.513, 6.059, 11.617], [9.204, 5.132, 5.322], [2.291, 5.139, 11.117], [6.347, 9.361, 5.66], [3.873, 10.435, 6.062], [2.244, 4.977, 9.478], [5.856, 9.256, 11.603], [7.524, 7.031, 5.579], [6.168, 5.393, 11.698], [1.94, 1.544, 10.427], [2.306, 0.413, 6.204], [5.853, 1.856, 12.286], [7.704, 5.474, 5.916], [7.001, 9.549, 8.76], [0.225, 5.644, 5.71], [2.143, 3.384, 5.974], [7.676, 8.526, 6.14], [5.615, 3.677, 7.755], [6.231, 4.824, 5.51], [2.024, 1.841, 5.47], [4.948, 6.659, 9.597], [10.281, 1.437, 9.082], [0.423, 7.21, 5.254], [0.58, 5.734, 7.303], [1.295, 9.807, 5.538], [1.266, 4.502, 5.145], [0.193, 8.676, 5.978], [5.036, 6.456, 11.225], [7.626, 4.904, 11.209], [8.663, 1.416, 9.267], [8.66, 6.157, 10.967], [7.344, 1.186, 12.135], [5.045, 0.624, 14.411], [4.58, 0.965, 12.913], [9.194, 6.865, 22.02], [5.737, 10.499, 17.952], [7.444, 9.618, 23.794], [5.697, 8.329, 23.414], [10.477, 9.978, 17.568], [2.198, 4.345, 21.831], [7.564, 8.374, 19.95], [3.948, 1.935, 23.853], [2.204, 5.311, 18.2], [7.373, 2.601, 16.823], [0.538, 1.816, 16.054], [9.2, 3.086, 23.418], [0.446, 0.501, 22.32], [5.702, 4.337, 21.834], [0.45, 1.935, 23.847], [4.031, 0.192, 20.191], [0.492, 0.19, 20.124], [3.866, 2.924, 20.204], [9.195, 8.33, 23.413], [9.333, 9.474, 19.578], [3.941, 9.619, 23.788], [7.445, 7.177, 23.841], [3.966, 5.45, 20.17], [2.162, 7.845, 18.0], [9.009, 1.066, 18.596], [7.168, 0.373, 20.004], [7.446, 5.746, 22.314], [5.675, 9.339, 19.717], [6.917, 5.214, 14.536], [2.392, 0.328, 18.307], [4.005, 6.683, 18.546], [3.919, 9.223, 16.276], [2.182, 9.332, 19.654], [3.943, 7.179, 23.84], [3.946, 4.374, 23.786], [2.206, 3.99, 19.769], [0.631, 1.384, 18.213], [0.441, 9.62, 23.785], [3.944, 5.748, 22.314], [7.453, 6.732, 18.68], [9.178, 5.566, 18.657], [7.45, 1.933, 23.855], [3.946, 0.501, 22.326], [0.448, 4.376, 23.782], [6.396, 4.367, 16.264], [5.7, 9.588, 21.836], [2.196, 6.867, 22.016], [5.7, 3.083, 23.421], [2.199, 1.615, 22.032], [7.27, 5.421, 20.246], [5.696, 6.861, 22.024], [2.472, 2.798, 18.0], [2.193, 9.591, 21.83], [9.198, 4.34, 21.831], [2.199, 3.087, 23.416], [5.699, 1.612, 22.039], [5.645, 9.901, 15.838], [9.065, 7.98, 15.136], [9.196, 1.616, 22.034], [7.447, 0.498, 22.327], [0.592, 5.423, 20.182], [1.594, 7.828, 14.815], [5.705, 7.781, 18.312], [2.195, 8.331, 23.41], [4.629, 3.668, 15.983], [5.672, 3.92, 19.803], [0.445, 5.75, 22.308], [7.45, 4.374, 23.789], [9.19, 9.59, 21.834], [9.302, 3.95, 19.758], [0.434, 6.588, 18.496], [0.446, 7.18, 23.836], [0.401, 8.151, 19.844], [3.861, 8.203, 19.929], [0.506, 2.804, 19.865], [7.56, 2.972, 19.454], [9.09, 7.983, 17.993], [7.33, 6.907, 15.072], [5.592, 5.107, 18.182], [7.379, 6.165, 16.766], [7.206, 1.331, 18.164], [2.834, 7.848, 16.114], [3.781, 1.543, 18.854], [0.205, 3.561, 15.95], [0.05, 5.688, 16.42], [6.381, 8.395, 14.926], [3.165, 4.449, 16.649], [7.687, 10.447, 16.633], [3.786, 6.286, 16.469], [1.824, 4.084, 15.422], [0.108, 7.033, 15.242], [10.087, 3.426, 17.666], [5.488, 2.279, 18.501], [9.63, 3.636, 14.469], [9.104, 9.272, 16.557]]}, "structure_after_r2SCAN": {"cell_angstrom": [10.5, 10.5, 29.0], "elements": "O O Si O Si O O O O O Si Si O O O O O O O Si O O Si O O O O O Si O O O O Si O Si O Si O O Si O O O Si O O O Si O Si Si Si Si Si O O O O O O O O O Si Si Si Si O Si O Si O O O Hf O O O O O O O Hf Hf O O O O O Hf Hf O O O O O O Hf Hf O O Hf O Hf O O Hf Hf O Hf Hf O O Hf O Hf O O Hf O O O O O O Hf O Hf O O Hf O O O Hf O Hf Hf O O Hf Hf O O O O O O Ga O O W Ga Ga W O O Ga O O O Ga O O O Ga", "tags": "11101100100001111100010011001010101110101001101101000000001100000111111121221212111222211121221111211111122112211222122221212222112211121122211211111111111111111111111", "positions_angstrom": [[2.539, 3.695, 11.772], [10.239, 4.645, 9.448], [1.252, 0.703, 9.217], [2.556, 7.418, 8.615], [1.946, 2.214, 11.881], [8.433, 1.576, 13.252], [2.048, 0.667, 7.788], [3.734, 3.728, 5.854], [1.305, 9.647, 9.709], [0.396, 8.59, 7.57], [4.088, 7.032, 8.264], [5.14, 9.681, 6.735], [4.251, 5.845, 7.177], [3.046, 1.491, 12.832], [4.55, 10.131, 11.886], [8.566, 3.911, 12.12], [0.184, 7.304, 9.769], [0.818, 5.655, 11.618], [7.866, 5.01, 7.465], [4.957, 4.532, 6.538], [5.914, 10.472, 7.937], [8.341, 10.363, 9.024], [1.022, 4.642, 8.428], [4.654, 8.32, 7.474], [8.059, 1.645, 10.752], [6.244, 9.029, 10.046], [7.579, 8.41, 7.766], [7.849, 2.363, 8.204], [9.415, 2.834, 12.971], [9.134, 9.117, 5.693], [0.387, 2.352, 12.439], [1.551, 3.405, 7.516], [7.265, 4.199, 9.822], [1.189, 8.236, 8.918], [7.136, 10.026, 12.228], [10.185, 5.956, 10.471], [5.487, 7.735, 12.056], [7.139, 3.821, 8.284], [3.511, 6.046, 11.613], [9.204, 5.132, 5.322], [2.289, 5.122, 11.12], [6.347, 9.361, 5.66], [3.873, 10.435, 6.062], [2.24, 4.971, 9.48], [5.855, 9.225, 11.596], [7.524, 7.031, 5.579], [6.161, 5.359, 11.686], [1.963, 1.542, 10.406], [2.306, 0.413, 6.204], [5.851, 1.816, 12.299], [7.704, 5.474, 5.916], [7.001, 9.549, 8.76], [0.225, 5.644, 5.71], [2.143, 3.384, 5.974], [7.676, 8.526, 6.14], [5.615, 3.677, 7.755], [6.231, 4.824, 5.51], [2.024, 1.841, 5.47], [4.949, 6.647, 9.591], [10.282, 1.431, 9.093], [0.423, 7.21, 5.254], [0.58, 5.734, 7.303], [1.295, 9.807, 5.538], [1.266, 4.502, 5.145], [0.193, 8.676, 5.978], [5.035, 6.428, 11.216], [7.63, 4.886, 11.213], [8.66, 1.407, 9.26], [8.668, 6.14, 10.994], [7.336, 1.145, 12.124], [5.033, 0.538, 14.39], [4.574, 0.919, 12.902], [9.18, 6.651, 21.957], [5.758, 10.311, 17.891], [7.431, 9.404, 23.73], [5.683, 8.115, 23.35], [10.497, 9.819, 17.478], [2.185, 4.132, 21.767], [7.548, 8.178, 19.924], [3.934, 1.721, 23.789], [2.198, 5.138, 18.132], [7.359, 2.454, 16.773], [0.526, 1.696, 15.969], [9.187, 2.873, 23.355], [0.432, 0.288, 22.256], [5.688, 4.123, 21.77], [0.436, 1.722, 23.784], [4.029, 0.001, 20.129], [0.471, -0.007, 20.063], [3.856, 2.732, 20.15], [9.181, 8.116, 23.349], [9.305, 9.312, 19.534], [3.928, 9.406, 23.724], [7.432, 6.964, 23.777], [3.954, 5.26, 20.104], [2.137, 7.688, 17.923], [9.021, 0.911, 18.531], [7.196, 0.175, 19.939], [7.432, 5.532, 22.25], [5.664, 9.155, 19.662], [6.946, 5.088, 14.459], [2.379, 0.164, 18.268], [4.0, 6.502, 18.488], [3.926, 9.082, 16.214], [2.15, 9.142, 19.591], [3.93, 6.966, 23.776], [3.932, 4.161, 23.722], [2.2, 3.802, 19.702], [0.63, 1.219, 18.117], [0.428, 9.407, 23.721], [3.931, 5.535, 22.25], [7.453, 6.568, 18.636], [9.169, 5.41, 18.622], [7.436, 1.719, 23.791], [3.933, 0.288, 22.262], [0.434, 4.162, 23.718], [6.388, 4.225, 16.17], [5.686, 9.374, 21.772], [2.183, 6.654, 21.952], [5.687, 2.87, 23.357], [2.185, 1.402, 21.968], [7.235, 5.23, 20.179], [5.682, 6.648, 21.96], [2.488, 2.634, 17.916], [2.18, 9.378, 21.766], [9.185, 4.127, 21.767], [2.185, 2.873, 23.353], [5.686, 1.398, 21.975], [5.642, 9.772, 15.778], [9.062, 7.839, 15.085], [9.183, 1.402, 21.971], [7.434, 0.285, 22.263], [0.592, 5.226, 20.112], [1.594, 7.695, 14.763], [5.694, 7.599, 18.283], [2.181, 8.118, 23.346], [4.632, 3.534, 15.868], [5.667, 3.735, 19.734], [0.432, 5.537, 22.245], [7.437, 4.16, 23.725], [9.176, 9.377, 21.77], [9.312, 3.762, 19.69], [0.434, 6.405, 18.431], [0.433, 6.966, 23.772], [0.37, 7.965, 19.772], [3.83, 8.019, 19.861], [0.511, 2.606, 19.806], [7.564, 2.795, 19.388], [9.05, 7.853, 17.933], [7.331, 6.783, 15.022], [5.559, 4.905, 18.098], [7.334, 6.036, 16.709], [7.217, 1.162, 18.092], [2.834, 7.711, 16.06], [3.774, 1.362, 18.801], [0.221, 3.449, 15.903], [0.048, 5.564, 16.367], [6.387, 8.28, 14.862], [3.18, 4.297, 16.582], [7.697, 10.318, 16.556], [3.782, 6.143, 16.413], [1.838, 3.948, 15.349], [0.107, 6.9, 15.169], [10.132, 3.303, 17.625], [5.488, 2.069, 18.469], [9.624, 3.578, 14.437], [9.102, 9.127, 16.505]]}, "run_times": ["melt and quench of 2 cells with the learned potential PET-MAD, 64 runs (167 atoms): 2,090 to 6,713 s each on 4 vCPUs (AMD EPYC, Intel Xeon).", "r²SCAN relaxation, 127 runs (167 atoms): 114 to 1,337 s each on 16 vCPUs (AMD EPYC, Intel Xeon).", "HSE06 single point, 4 runs (167 atoms): 432 to 1,443 s each on 16 vCPUs (AMD EPYC, Intel Xeon)."]}